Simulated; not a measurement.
{"formula": "PbBiO2I", "space_group": "I4mm", "property": "relaxed structure and formation energy", "method": {"name": "r²SCAN", "program": "dft", "known_error": "On oxides and halides in our tests, it missed measured formation enthalpies by 0.07 eV per atom and volumes by 1% on average. Its competing phases and elements may have used any of our builds. Put on one zero, their energies agreed within 0.13 meV per atom in nine of ten, but about one magnetic run in fifty ended in another state."}, "notes": ["A learned potential took the relaxation's first steps, and DFT finished it. No distortion of lower symmetry was looked for, except any that an order of spins or orbitals brings, so the crystal may be unstable against one.", "The values with spin–orbit coupling rest on a further run, with no atom moved. All the others leave it out. In our tests on four compounds of Pb, formation energies lay 0.12 eV per atom below measured enthalpies on average without the coupling, and 0.03 below with it.", "The hull is built from a list of measured and predicted phases of these elements, in the same method. Most of those were relaxed by a learned potential and then loosely by DFT, which in a few left the potential's cell as it was.", "Without spin–orbit coupling, which lowers free atoms of Tl, Pb, Bi and Po, the cohesive energy is too high.", "The relaxed crystal is itself among the listed phases, one from the Materials Project.", "With spin–orbit coupling a gap in r²SCAN is usually too narrow, so it needn't be nearer the real one than the gap without."], "structure": {"cell": {"a": 4.031, "c": 13.96}, "sites": [["Pb", "2a", 0, 0, 0], ["Bi", "2a", 0, 0, 0.329], ["O", "4b", 0, 0.5, 0.4055], ["I", "2a", 0, 0, 0.6717]], "relaxed_in": "r²SCAN", "before_relaxation": {"source": "a calculated one from the Materials Project", "space_group": "I4mm", "cell": {"a": 4.073, "c": 13.883}, "sites": [["Pb", "2a", 0, 0, 0], ["Bi", "2a", 0, 0, 0.3253], ["O", "4b", 0, 0.5, 0.4031], ["I", "2a", 0, 0, 0.6662]]}}, "values": {"formation_energy_eV_per_atom": -1.208, "energy_above_hull_meV_per_atom": 17, "cohesive_energy_eV_per_atom": 3.62, "band_gap_eV": 2.2, "gap_is_direct": false, "least_direct_gap_eV": 2.58, "density_g_per_cm3": 8.42, "volume_Å3_per_atom": 22.68, "magnetic_order": "none", "formation_energy_with_spin_orbit_eV_per_atom": -1.057, "band_gap_with_spin_orbit_eV": 1.62, "least_direct_gap_with_spin_orbit_eV": 1.73, "dimensions_of_bonding": 3, "is_polar": true, "nearest_neighbours_Å": {"Bi–O": 2.28, "Pb–O": 2.41, "Bi–I": 3.6}, "neighbours": {"Pb": "4 O at 2.41 Å, 4 Bi at 3.72 Å and 4 I at 3.72 Å", "Bi": "4 O at 2.28 Å and 4 I at 3.60 Å", "O": "2 Bi at 2.28 Å and 2 Pb at 2.41 Å", "I": "4 Bi at 3.60 Å and 4 Pb at 3.72 Å"}, "lowest_mixture_of_other_formulas": [{"formula": "Bi3O4I", "space_group": "Pna2_1", "share_of_atoms": 0.533, "formation_energy_eV_per_atom": -1.241, "structure_is_by_analogy": true}, {"formula": "Pb3O2I2", "space_group": "Pnma", "share_of_atoms": 0.467, "formation_energy_eV_per_atom": -1.101, "structure_is_from": "the Materials Project"}], "energy_above_that_mixture_meV_per_atom": -32}, "measured": ["Measured on PbBiO2I (alloy, I4/mmm): band gap 2.39 eV (optical absorption edge).", "Measured on PbBiO2I (alloy, I4/mmm): band gap 2.34 eV (optical absorption)."], "notes_on_the_results": {"notes": ["Through its 4 O and 4 I, Pb shares faces with 4 Pb and 1 Bi, edges with 8 Bi, and corners with 4 Pb and 4 Bi. Through its 4 O and 4 I, Bi shares faces with 1 Pb and 4 Bi, edges with 8 Pb, and corners with 4 Pb and 4 Bi.", "The formation energy is relative to fcc Pb, rhombohedral Bi, O₂ molecules and solid I₂.", "The crystal lies 17 meV per atom above another structure of this formula, one from our own calculations in space group Cmcm. That structure has a formation energy of −1.225 eV per atom and 22.9 Å³ per atom, and is listed with 10 atoms in its primitive cell. On its own mesh of k-points, that structure's gap is 2.4 eV in r²SCAN.", "No moments survive from a start with parallel spins.", "The band gap is indirect, from a point near k = (0.17, 0.15, 1) to Γ. The least direct gap lies at a point near k = (0.04, 0.04, 0.99). Here k is in the reciprocal axes of the conventional cell.", "Without spin–orbit coupling, a wide gap in r²SCAN of an oxide of Bi is typically within about 10% of the measured edge of absorption."]}, "run_times": {"relaxation_and_ground_state": ["r²SCAN single point, 2 runs (5 atoms): 5 s (75 k-points) and 6 s (72 k-points, spin-polarised) on 4 vCPUs (Intel Xeon 6975P-C).", "r²SCAN relaxation (5 atoms, 72 k-points, 5 steps): 7 s on 4 vCPUs (Intel Xeon 6975P-C).", "r²SCAN relaxation (5 atoms, 400 k-points, 5 steps): 8 s on 16 vCPUs (Intel Xeon).", "r²SCAN single point with band energies, 4 runs (5 atoms, 72 k-points): from 4 s (bands at 26 k-points) to 7 s (bands at 30 k-points) on 4 vCPUs, summing to 21 s.", "r²SCAN+SOC single point with band energies, 2 runs (5 atoms, 75 k-points): 13 s (with a search for the band edges over many further k-points) and 18 s (bands at 9 k-points) on 4 vCPUs (Intel Xeon).", "Together these used 6.8 vCPU-minutes."]}}